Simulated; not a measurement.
{"formula": "TaCoIr", "space_group": "P6_3/mmc", "property": "electric field gradients and quadrupole couplings", "method": {"name": "r²SCAN", "program": "dft", "known_error": "These runs use the DFT code's usual PAW data, as the ground state did."}, "notes": ["The gradients are for atoms at rest. Vzz is the tensor's principal value of largest size. A coupling is the size of eQVzz/h, for the isotope's tabulated quadrupole moment Q (Stone, IAEA, INDC(NDS)-0833, 2021).", "Spin–orbit coupling is left out, which can move the gradients at and beside Ta and Ir. In our tests it moved some heavy elements' by next to nothing, and Bi's in Bi₂Se₃ by over half.", "The gradients are those of the magnetic state, whose order, uneven filling of the orbitals or slight distortion can give a site a gradient or an asymmetry that the structure's symmetry forbids. Where it makes a site's atoms differ, the largest is given. An NQR line leaves out the hyperfine field of that order, which would split it.", "The remaining notes are on the crystal's structure and ground state.", "r²SCAN puts the magnetic metals Cr, Fe and Co too low in energy beside many of their compounds, so one that has been made can seem unstable, most of all where that element is among its competing phases.", "r²SCAN can give a metal moments that are too large, or that the real one lacks, and can choose the wrong order."], "caution": "Some of these results are doubtful; see the notes after them.", "structure": {"cell": {"a": 4.244, "c": 5.344}, "sites": [["Ta", "2c", "1/3", "2/3", 0.25], ["Co", "2d", "1/3", "2/3", 0.75], ["Ir", "2a", 0, 0, 0]], "relaxed_in": "r²SCAN", "starting_structure": "a calculated one from the Open Quantum Materials Database"}, "values": {"sites": {"Ta": {"Vzz_1e21_V_per_m2": 14.9, "asymmetry": 0.0, "isotope": "181Ta", "quadrupole_coupling_size_MHz": 1144, "highest_NQR_line_MHz": 245}, "Co": {"Vzz_1e21_V_per_m2": 7.26, "asymmetry": 0.0, "isotope": "59Co", "quadrupole_coupling_size_MHz": 73.7, "highest_NQR_line_MHz": 15.8}, "Ir": {"Vzz_1e21_V_per_m2": -13.2, "asymmetry": 0.0, "Vzz_axis": "along c (towards a neighbouring Ir)", "isotope": "191Ir", "quadrupole_coupling_size_MHz": 260, "highest_NQR_line_MHz": 130}}}, "ground_state": {"method": "r²SCAN", "program": "dft", "energy_above_hull_meV_per_atom": 1, "magnetic_order": "antiferromagnetic"}, "notes_on_the_results": {"notes": ["By Löwdin's projections in the DFT code, Ir's d orbitals hold 7.93 electrons, and dxy + dx²−y² − (dxz + dyz)/2 − dz² is +0.02, with z along the axis of Vzz. These counts move charge from anions to cations, so they compare only between sites with like neighbours, and to about 0.03 electron. A positive imbalance makes Vzz more positive, but uneven p orbitals, which aren't counted, often outweigh it.", "The gradient at Ir is less sure than the known error says.", "At Ta and Co, a coarser mesh of k-points may change the gradient by up to a quarter, or by 0.04 × 10²¹ V/m² where it is small."]}, "run_times": {"this_property": ["r²SCAN single point with electric field gradients (6 atoms, 5,415 k-points, spin-polarised): 2.2 min on 4 vCPUs (Intel Xeon).", "r²SCAN single point with electric field gradients on a coarser k-mesh as a check (6 atoms, 2,700 k-points, spin-polarised): 3.2 min on 4 vCPUs (Intel Xeon).", "r²SCAN single point (6 atoms, 1,296 k-points, spin-polarised): 57 s on 4 vCPUs (AMD EPYC).", "Together these used 25 vCPU-minutes."]}}